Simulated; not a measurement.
{"formula": "InAlN2", "space_group": "Pmc2_1", "property": "point defect", "of": {"defect": "Al on In's site"}, "method": {"name": "HSE06 supercell at one k-point, with the atoms held where r²SCAN left them after a search in PBEsol, and corrected for its size", "program": "VASP 6.6.1, with our DFT code for the band gap and the permittivities, and pydefect 0.10.1 for the correction", "known_error": "This sort of defect wasn't checked systematically, but donors' levels deeper than 0.1 eV were 0.3 eV from measured ones on average, and anion vacancies' 0.5 eV."}, "notes": ["Charges from +2 to −2 were calculated, in a supercell of 64 atoms whose images lie 10.3 Å apart. There, at one mean-value k-point, away from Γ, VASP relaxed 13 defect structures with PBEsol, and then, with r²SCAN, the best at each charge that the defect held. A relaxation stops, often at its first step in the second functional, once it is predicted to gain under 4 meV more in the first or 8 meV in the second, and that gain is counted. One that runs out of steps may have up to 50 meV left. The size correction (after Kumagai and Oba) uses a static permittivity of 9.6 to 11.0 by axis.", "VASP then ran HSE06 on one of the defect's structures and on the perfect cell, with the atoms held. Those are the states that were stable in r²SCAN or might become so, and the hybrid hasn't tested any other charge. The valence-band top is the perfect cell's highest level, moved by r²SCAN's step from its k-point to the true top, and the gap of 2.5 eV is HSE06's by our DFT code.", "An electron that might trap itself beside it wasn't sought. Only the nearest neighbours are listed, so longer bonds may be left out.", "The remaining notes are on the crystal's structure and ground state.", "The gap in r²SCAN is typically 20 to 30% too narrow, by our tests."], "caution": "Some of these results are doubtful; see the notes after them.", "structure": {"cell": {"a": 3.294, "b": 5.771, "c": 5.372}, "sites": [["In", "2a", 0, 0.176, 0], ["Al", "2b", 0.5, 0.3394, 0.4984], ["N", "2a", 0, 0.1893, 0.5937], ["N", "2b", 0.5, 0.3659, 0.1484]], "relaxed_in": "r²SCAN", "starting_structure": "an ordered model of a disordered alloy, made by putting other elements into a structure from the Materials Project or the Crystallography Open Database and relaxing it with the learned potential PET-OMat"}, "values": {"host_band_gap_eV": 2.5, "stable_charges": [0], "transition_levels": []}, "ground_state": {"method": "r²SCAN", "program": "our DFT code", "energy_above_hull_meV_per_atom": 39, "magnetic_order": "none"}, "notes_on_the_results": {"notes": ["The defect is neutral at every Fermi level, with no level found in the gap. No positive state was found to be stable in the gap. No negative state was found to be stable in the gap.", "Counting from the valence-band top, the study from r²SCAN's energies, in the same gap, has no level in the gap.", "At a charge of 0, it has 4 N at 1.92 to 1.97 Å, where In had 4 N at 2.13 to 2.18 Å.", "HSE06 often makes so wide a gap too narrow, by a few tenths of an eV or, in the widest, by over 2 eV, so levels may lie further from one edge or both than is given, and one just inside the true gap may be missed.", "The remaining notes are on the crystal's structure and ground state.", "Another structure of this formula, one from the Materials Project in space group Pna2_1, lies 26 meV per atom below the crystal."]}, "run_times": {"this_property": ["Our DFT code, r²SCAN single point (8 atoms, 90 k-points): 6 s on 4 vCPUs (AMD EPYC).", "Our DFT code, HSE06 single point with band energies (8 atoms, 108 k-points, bands at 2 k-points): 31 s on 16 vCPUs (AMD EPYC).", "Our DFT code, r²SCAN single point with band energies (8 atoms, 250 k-points, bands at 4 k-points): 8 s on 4 vCPUs (AMD EPYC).", "Our DFT code, r²SCAN DFPT Γ-point phonons, permittivity and Born charges with their ground state (8 atoms, 144 k-points, further k-points of its own for the field's response): 22 s on 16 vCPUs (AMD EPYC).", "pydefect, finite-size charge corrections, 14 runs: 2 to 3 s each on 4 vCPUs (AMD EPYC), summing to 29 s.", "Its runs, timed or not, include those on the perfect crystal, and the semilocal search for the defect's structures."]}}